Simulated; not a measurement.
{"reaction": "[Zn(H₂O)₆]²⁺ + C₅H₁₀NO₂S⁻ ⇌ [Zn(C₅H₁₀NO₂S)(H₂O)₃]⁺ + 3 H₂O", "what": "Binding of C₅H₁₀NO₂S⁻, to give Zn(II) with 1 × L-methioninate, at a net charge of +1", "ligand": {"name": "L-methioninate", "as_a_neutral_molecule": "C₅H₁₁NO₂S", "SMILES_without_its_movable_protons,_and_with_its_donors_numbered": "[NH2:1][C@@H](CC[S:4]C)C([O-:2])=[O:3]"}, "about": "An equilibrium in water at 25 °C and infinite dilution, of the sort that decides what wet etches, cleans and polishes dissolve and keep in solution. A complex here has one central atom, and is given in its lowest form found, with whatever number of bound waters that has. Ions and ligands are crossed to fill series, so many of these species would really precipitate, polymerise or react further, or form too slowly to be seen, and none of that is considered.", "series": ["Binding of C₅H₁₀NO₂S⁻, to give M(II) with 1 × L-methioninate, at a net charge of +1", "Binding of L, with a charge of −1, to give Zn(II) with 1 × L, at a net charge of +1", "Binding of C₅H₁₀NO₂S⁻, to give Zn(II) with n × L-methioninate, at a net charge of +2 − n"], "method": {"solvent": "There are two models of the water, both inside a continuum. The fuller one gives each solute 12 explicit outer waters, beyond any that are bound to its centre. The other has no outer waters. The continuum has no hydrogen bonds, and hydrates small or highly charged ions too weakly, so without outer waters a reaction that neutralises charge is often too favourable by many powers of ten.", "structures": "The learned potential OrbMol-v2, with a cheap continuum and corrections from DFT, searched the number of bound waters, the donors, the protons' places, the shape and the conformation. The lowest forms were then relaxed in B3LYP-D4 by PySCF, in C-PCM water with SMD's radii, with def2-SVP on H to F, def2-TZVP on heavier atoms (less the main groups' f functions), and diffuse functions on N, chalcogens and halogens. They were ranked by their free energy in ωB97M-V, the main method, less 8 kJ/mol for each bound water, which is our estimate of its gain from outer waters. The lowest was given outer waters, as were any close second and any likely form with one or two more bound waters, which may last only among outer ones. The lowest of those was then taken, by that method and the potential's vibrations, or by DFT's own where those were in doubt. It's used in every method. The model with no outer waters uses the form from which that cluster was begun, which needn't be its own lowest. Except under its clusters, a species is described below as it is with no outer waters.", "outer_waters": "The learned potential searched about 250 arrangements of the outer waters on that form, and B3LYP-D4 relaxed the whole of the likeliest cluster in which the solute keeps its protons and ligands. Its vibrations are from one-sided differences of DFT's forces, less the potential's estimate of their anharmonic error. A solute X has the chemical potential of X(H₂O)₁₂, less that of (H₂O)₁₂ at a twelfth of the liquid's concentration. One minimum so stands for the liquid's many arrangements. Bound waters may come off as it relaxes, which leaves more than 12 outer ones, and those further ones are subtracted at water's own chemical potential. The solute's conformation isn't searched again among the waters, so it may keep an inner hydrogen bond that they would really open. A free ligand, or an ion with only water's ligands, usually has the mean of two or three independent searches. Any CCSD(T) value with outer waters is ωB97M-V's, plus what CCSD(T) changes in the reaction without them, in which each proton is for this counted as H₃O⁺ less H₂O. There is none if a species has another form among the waters.", "free_energies": "All methods share the terms for nuclear motion: a rigid rotor with B3LYP-D4's unscaled harmonic vibrations, from differences of its forces, with Grimme's free-rotor entropy for modes under about 100 cm⁻¹. Small imaginary wavenumbers, which waters' nearly free turns often give, count as real. The terms include the spin's multiplicity and the symmetry number, which for a complex and its clusters is that of its donors on the nearest ideal polyhedron, halved if it's chiral and its ligand isn't. A linear complex has the whole molecule's, if that is larger. Other forms, conformers and orbital degeneracy aren't counted. Solutes are at 1 mol/L, and water is the pure liquid.", "energies": "Final energies are single points by PySCF, in the def2-TZVPD basis with density fitting, in SMD's continuum of water at 25 °C, with SMD18's radii for Br and I and at least 2 Å for each metal. Elements past Kr have def2's scalar-relativistic core potentials, and there is no other relativity, no spin–orbit coupling and no counterpoise correction. The second continuum is C-PCM, with 1.2 times the van der Waals radii (1.32 Å for H, and at least 2.4 Å for metals) and no surface tensions. The values in a vacuum are on the same structures. There most ions with two or more negative charges don't bind their last electrons, which only the basis holds in.", "water": "With outer waters, a water molecule's chemical potential is the step from (H₂O)₁₂ to (H₂O)₁₃, by the means of about 16 searches of each. Without them, it's that of one molecule in the continuum, at 55.34 mol/L.", "properties": "Charges, spins and Wiberg's bond orders are of ωB97M-V's orbitals in SMD, in intrinsic atomic orbitals that are built on the free atoms' Hartree–Fock orbitals. The frontier levels are that calculation's too, where the lowest empty one is often a diffuse state, and the dipole is about the centre of mass.", "tests": "Of 464 species that were searched again with twice the starts, 13 came out over 14 kJ/mol lower with outer waters, which is 2.5 powers of ten in a constant, and 13 as much higher. The largest fall was 25 kJ/mol. Of 925 searches of outer waters on ions that had several, 1 ended over 25 kJ/mol above their middle one, or the lower of two. Such a stray is left out, but wouldn't be noticed in a complex with a ligand, which nearly always has only one. In 189 reactions with no outer waters, ωB97M-V/def2-QZVPPD was 2.9 kJ/mol from the main method on average (4.2% of their free energies' mean size). In 189 reactions with no outer waters, ωB97M-V by Psi4 was 0.9 kJ/mol from the main method on average (1.3% of their free energies' mean size).", "runs": "The runs below include those on rival forms, whose warnings needn't apply to the forms that are used."}, "results": [{"model": "with 12 outer waters", "equation": "[Zn(H₂O)₆]²⁺ + C₅H₁₀NO₂S⁻ ⇌ [Zn(C₅H₁₀NO₂S)(H₂O)₃]⁺ + 3 H₂O", "known_error": "Against 553 binding constants that were measured, or follow from measured constants, ωB97M-V's values with 12 outer waters were 2.5 powers of ten off on average (50% of their mean size), with a mean error of +1.8. The other methods' average misses were: PBE0-D3(BJ) 3.3, r²SCAN-D4 2.9, CCSD(T) 2.5 (on 131). Between like-charged cases that differ only in the ion or the ligand, the 2741 changes were off by 67% of their measured mean size, and 92% of the 1754 of a power of ten or more had the right sign. Within one oxidation state, the 2708 changes were off by 67% of their measured mean size, and 92% of the 1736 of a power of ten or more had the right sign. The check of ωB97M-V, whose marks were 2 powers of ten, 50% and 85%, was missed. For the 172 with a ligand that we class, like this one, as binding by two donors, the mean error was +2.3, with a standard deviation of 1.8. For the 137 with this case's charges, the mean error was +1.3, with a standard deviation of 2.0. For the 45 with this ion, the mean error was +2.7, with a standard deviation of 2.1. For the 4 with this ligand, the mean error was +4.0.", "scatter": "Independent searches of one solute's outer waters scatter by about 6 kJ/mol, which here is a standard deviation of about 1.3 in the value.", "log₁₀ K of binding": {"ωB97M-V": 7.8, "PBE0-D3(BJ)": 9.3, "r²SCAN-D4": 7.0}, "agreement": "The 3 methods agree in sign, and span 2.3, or 29% of ωB97M-V's value. They share the structures and the model of the water, whose errors aren't in that spread."}, {"model": "with no outer waters", "equation": "[Zn(H₂O)₆]²⁺ + C₅H₁₀NO₂S⁻ ⇌ [Zn(C₅H₁₀NO₂S)(H₂O)₃]⁺ + 3 H₂O", "known_error": "Against 553 binding constants that were measured, or follow from measured constants, ωB97M-V's values with no outer waters were 9.3 powers of ten off on average (185% of their mean size), with a mean error of +9.3. The other methods' average misses were: PBE0-D3(BJ) 10.0, r²SCAN-D4 10.1, LC-ωPBE-D3(BJ) 10.4, CCSD(T) 9.1 (on 188). Between like-charged cases that differ only in the ion or the ligand, the 2741 changes were off by 121% of their measured mean size, and 93% of the 1754 of a power of ten or more had the right sign. Within one oxidation state, the 2708 changes were off by 120% of their measured mean size, and 93% of the 1736 of a power of ten or more had the right sign. The check of ωB97M-V, whose marks were 2 powers of ten, 50% and 85%, was missed. For the 172 with a ligand that we class, like this one, as binding by two donors, the mean error was +9.8, with a standard deviation of 4.6. For the 137 with this case's charges, the mean error was +7.7, with a standard deviation of 4.2. For the 45 with this ion, the mean error was +8.0, with a standard deviation of 5.3. For the 4 with this ligand, the mean error was +11.3.", "log₁₀ K of binding": {"ωB97M-V": 14.3, "PBE0-D3(BJ)": 16.1, "r²SCAN-D4": 14.4, "LC-ωPBE-D3(BJ)": 17.6}, "agreement": "The 4 methods agree in sign, and span 3.3, or 23% of ωB97M-V's value. They share the structures and the model of the water, whose errors aren't in that spread.", "in_another_continuum": {"ωB97M-V in C-PCM": 17.3}}], "free_energy's_parts_kJ_per_mol": {"ωB97M-V energy in a vacuum": -774.3, "ωB97M-V SMD solvation": 714.5, "B3LYP-D4 nuclear motion, with spin and symmetry": -22.0, "total with no outer waters": -81.7, "ωB97M-V change to the model with outer waters": 37.3, "total with 12 outer waters": -44.4}, "species": [{"species": "[Zn(H₂O)₆]²⁺", "spin": "singlet", "coordination_number": 6, "shape": "octahedral", "bonds_to_the_centre": [{"donor": "H₂O", "B3LYP-D4_lengths_Å": [2.12, 2.12, 2.121, 2.125, 2.128, 2.128], "ωB97M-V_bond_orders": [0.11, 0.11, 0.11, 0.11, 0.11, 0.11]}], "ωB97M-V_charges_e": {"Zn": 1.58, "H₂O, on average": 0.07}, "most_positive_proton": {"on": "O", "ωB97M-V_charge_e": 0.436, "B3LYP-D4_bond_length_Å": 0.971}, "ωB97M-V_levels_eV": {"highest filled": -12.048, "lowest empty": 0.319}, "ωB97M-V_dipole_D": 6.14, "ωB97M-V_SMD_solvation_energy_kJ_per_mol": -912.2, "B3LYP-D4_zero_point_energy_kJ_per_mol": 382.4, "B3LYP-D4_symmetric_stretch_of_the_bonds_to_the_centre_cm⁻¹": 347, "symmetry_number": 24, "searched": {"relaxations by the learned potential": 264, "constitutions ranked by DFT": 9, "forms that DFT began to relax": 6}, "other_forms": [{"form": "[Zn(H₂O)₅]²⁺", "spin": "singlet", "shape": "trigonal bipyramidal", "donors": {"H₂O": 5}, "free_energy_above_it_with_no_outer_waters_kJ_per_mol": {"ωB97M-V": 15.4, "PBE0-D3(BJ)": 12.4, "r²SCAN-D4": 18.5, "LC-ωPBE-D3(BJ)": 10.0}}], "its_clusters_with_outer_waters": [{"hydrogen_bonds_given_to_the_outer_waters": 12, "hydrogen_bonds_taken_from_them": 5, "ωB97M-V_charge_on_them_e": 0.56, "B3LYP-D4_bonds_to_the_centre_Å": {"H₂O": [2.102, 2.126, 2.15, 2.161, 2.169, 2.171]}, "ωB97M-V_chemical_potential_less_that_with_no_outer_waters_kJ_per_mol": -14.2}, {"hydrogen_bonds_given_to_the_outer_waters": 12, "hydrogen_bonds_taken_from_them": 5, "ωB97M-V_charge_on_them_e": 0.54, "B3LYP-D4_bonds_to_the_centre_Å": {"H₂O": [2.125, 2.137, 2.139, 2.141, 2.162, 2.184]}, "ωB97M-V_chemical_potential_less_that_with_no_outer_waters_kJ_per_mol": -15.3}, {"hydrogen_bonds_given_to_the_outer_waters": 11, "hydrogen_bonds_taken_from_them": 4, "ωB97M-V_charge_on_them_e": 0.56, "B3LYP-D4_bonds_to_the_centre_Å": {"H₂O": [2.119, 2.123, 2.126, 2.138, 2.162, 2.198]}, "ωB97M-V_chemical_potential_less_that_with_no_outer_waters_kJ_per_mol": -17.9}]}, {"species": "C₅H₁₀NO₂S⁻", "spin": "singlet", "most_positive_proton": {"on": "N", "ωB97M-V_charge_e": 0.291, "B3LYP-D4_bond_length_Å": 1.022}, "ωB97M-V_most_negative_donor's_charge_e": -0.79, "ωB97M-V_levels_eV": {"highest filled": -8.409, "lowest empty": 1.007}, "ωB97M-V_dipole_D": 12.91, "ωB97M-V_SMD_solvation_energy_kJ_per_mol": -296.2, "B3LYP-D4_zero_point_energy_kJ_per_mol": 399.1, "symmetry_number": 1, "searched": {"relaxations by the learned potential": 220, "constitutions ranked by DFT": 1, "forms that DFT began to relax": 5}, "its_clusters_with_outer_waters": [{"hydrogen_bonds_given_to_the_outer_waters": 0, "hydrogen_bonds_taken_from_them": 6, "ωB97M-V_charge_on_them_e": -0.46, "ωB97M-V_chemical_potential_less_that_with_no_outer_waters_kJ_per_mol": -16.5}, {"hydrogen_bonds_given_to_the_outer_waters": 0, "hydrogen_bonds_taken_from_them": 7, "ωB97M-V_charge_on_them_e": -0.49, "ωB97M-V_chemical_potential_less_that_with_no_outer_waters_kJ_per_mol": -12.9}, {"hydrogen_bonds_given_to_the_outer_waters": 0, "hydrogen_bonds_taken_from_them": 7, "ωB97M-V_charge_on_them_e": -0.49, "ωB97M-V_chemical_potential_less_that_with_no_outer_waters_kJ_per_mol": -20.0}]}, {"species": "[Zn(C₅H₁₀NO₂S)(H₂O)₃]⁺", "spin": "singlet", "coordination_number": 6, "shape": "octahedral", "opposite_each_other": ["H₂O and amine N of C₅H₁₀NO₂S", "H₂O and carboxyl O of C₅H₁₀NO₂S", "H₂O and thioether S of C₅H₁₀NO₂S"], "bonds_to_the_centre": [{"donor": "carboxyl O of C₅H₁₀NO₂S", "B3LYP-D4_lengths_Å": [2.097], "ωB97M-V_bond_orders": [0.12]}, {"donor": "amine N of C₅H₁₀NO₂S", "B3LYP-D4_lengths_Å": [2.107], "ωB97M-V_bond_orders": [0.15]}, {"donor": "thioether S of C₅H₁₀NO₂S", "B3LYP-D4_lengths_Å": [2.558], "ωB97M-V_bond_orders": [0.15]}, {"donor": "H₂O", "B3LYP-D4_lengths_Å": [2.149, 2.156, 2.191], "ωB97M-V_bond_orders": [0.11, 0.1, 0.09]}], "ωB97M-V_charges_e": {"Zn": 1.52, "C₅H₁₀NO₂S": -0.71, "H₂O, on average": 0.06}, "most_positive_proton": {"on": "O", "ωB97M-V_charge_e": 0.433, "B3LYP-D4_bond_length_Å": 0.971}, "ωB97M-V_levels_eV": {"highest filled": -9.18, "lowest empty": 0.39}, "ωB97M-V_dipole_D": 19.24, "ωB97M-V_SMD_solvation_energy_kJ_per_mol": -401.4, "B3LYP-D4_zero_point_energy_kJ_per_mol": 603.9, "symmetry_number": 1, "searched": {"relaxations by the learned potential": 264, "constitutions ranked by DFT": 32, "forms that DFT began to relax": 9}, "other_forms": [{"form": "[Zn(C₅H₁₀NO₂S)(H₂O)₂]⁺", "spin": "singlet", "shape": "square pyramidal", "donors": {"amine N of C₅H₁₀NO₂S": 1, "thioether S of C₅H₁₀NO₂S": 1, "carboxyl O of C₅H₁₀NO₂S": 1, "H₂O": 2}, "free_energy_above_it_with_no_outer_waters_kJ_per_mol": {"ωB97M-V": 5.3, "PBE0-D3(BJ)": 0.6, "r²SCAN-D4": 5.0, "LC-ωPBE-D3(BJ)": -1.7}}], "B3LYP-D4_harmonic_wavenumbers_cm⁻¹": "55 69 73 95 100 100 118 122 132 138 142 158 163 167 176 200 207 238 252 262 291 311 334 368 380 424 435 476 483 512 564 567 585 615 629 710 721 781 843 868 905 955 986 1021 1029 1065 1115 1167 1194 1257 1305 1338 1346 1357 1372 1414 1419 1424 1429 1441 1575 1584 1595 1606 1628 3050 3056 3065 3086 3105 3123 3157 3170 3485 3553 3746 3750 3754 3821 3824 3832", "B3LYP-D4_atoms_Å": "Zn 0.000 0.000 0.000; N 1.893 -0.882 0.281; C 1.656 -2.325 0.500; C 1.351 -2.628 1.982; C -0.061 -2.339 2.491; S -0.678 -0.622 2.387; C 0.488 0.272 3.446; C 0.491 -2.805 -0.391; O -0.384 -1.932 -0.719; O 0.437 -4.011 -0.696; H 2.424 -0.745 -0.582; H 2.469 -0.495 1.032; H 2.548 -2.903 0.219; H 2.098 -2.105 2.599; H 1.521 -3.705 2.142; H -0.813 -2.924 1.940; H -0.137 -2.633 3.549; H 0.138 1.313 3.489; H 1.507 0.247 3.039; H 0.469 -0.162 4.455; O 0.470 0.608 -2.052; O -2.021 0.616 -0.395; O 0.522 2.025 0.524; H 0.135 -0.022 -2.710; H 0.118 1.471 -2.321; H -2.151 0.906 -1.313; H -2.367 1.342 0.150; H -0.198 2.560 0.895; H 1.258 2.114 1.152", "its_clusters_with_outer_waters": [{"hydrogen_bonds_given_to_the_outer_waters": 8, "hydrogen_bonds_taken_from_them": 4, "ωB97M-V_charge_on_them_e": 0.2, "B3LYP-D4_bonds_to_the_centre_Å": {"amine N of C₅H₁₀NO₂S": [2.112], "carboxyl O of C₅H₁₀NO₂S": [2.132], "thioether S of C₅H₁₀NO₂S": [2.59], "H₂O": [2.126, 2.136, 2.206]}, "ωB97M-V_chemical_potential_less_that_with_no_outer_waters_kJ_per_mol": -22.1}], "the_first_cluster's_B3LYP-D4_atoms_Å": "Zn 0.000 0.000 0.000; N 1.732 -1.124 0.443; C 1.338 -2.541 0.577; C 0.844 -2.872 2.000; C -0.568 -2.429 2.384; S -0.957 -0.647 2.318; C 0.218 0.038 3.514; C 0.244 -2.865 -0.449; O -0.540 -1.912 -0.774; O 0.145 -4.031 -0.886; H 2.356 -1.043 -0.364; H 2.289 -0.836 1.254; H 2.198 -3.194 0.364; H 1.580 -2.475 2.716; H 0.866 -3.968 2.112; H -1.325 -2.891 1.733; H -0.785 -2.759 3.411; H -0.023 1.103 3.612; H 1.254 -0.072 3.173; H 0.080 -0.461 4.483; O 0.873 0.581 -1.941; O -1.850 0.747 -0.763; O 0.440 1.985 0.621; H 0.873 -0.135 -2.628; H 0.412 1.359 -2.309; H -1.657 1.592 -1.218; H -2.531 0.971 -0.073; H -0.209 2.334 1.289; H 1.361 2.113 0.958; O 3.562 -1.579 -2.180; H 2.740 -1.592 -2.715; H 3.709 -0.632 -1.989; O -4.377 -1.315 1.478; H -3.994 -1.743 2.259; H -3.935 -1.746 0.704; O -0.507 2.983 -1.804; H -0.616 3.917 -2.037; H -0.067 2.959 -0.927; O -3.216 -2.446 -0.739; H -2.248 -2.255 -0.810; H -3.610 -2.021 -1.515; O -3.632 1.295 1.176; H -4.432 1.780 0.866; H -3.926 0.372 1.380; O -1.570 2.770 2.246; H -2.352 2.267 1.914; H -1.809 3.704 2.147; O 1.135 -1.474 -3.665; H 0.521 -2.254 -3.646; H 1.274 -1.271 -4.602; O 3.093 2.085 1.154; H 3.333 1.843 0.222; H 3.529 2.933 1.331; O 3.472 1.205 -1.392; H 2.523 1.069 -1.638; H 3.817 1.849 -2.030; O -0.487 -3.674 -3.530; H -0.380 -3.889 -2.571; H -1.422 -3.441 -3.630; O -5.877 2.651 0.310; H -5.930 3.559 0.649; H -5.908 2.752 -0.655; O 3.853 -0.180 2.550; H 3.622 0.685 2.141; H 3.556 -0.106 3.469"}], "run_times": ["a search by a learned potential (OrbMol-v2, with a cheap continuum), with single points by B3LYP-D4 in C-PCM water in PySCF, 2 runs (3 to 22 atoms): 18 to 226 s each on 8 vCPUs (AMD EPYC).", "relaxation of the likeliest forms by B3LYP-D4 in C-PCM water, in PySCF, 2 runs (19 atoms): 412 to 594 s each on 8 vCPUs (AMD EPYC).", "a search by a learned potential (OrbMol-v2, with a cheap continuum), with single points and forces by B3LYP-D4 in C-PCM water in PySCF (19 atoms): 164 s on 8 vCPUs (AMD EPYC).", "relaxation of the likeliest forms by B3LYP-D4 in C-PCM water, in PySCF (3 atoms): 17 s on 4 vCPUs (AMD EPYC).", "vibrations by B3LYP-D4 in C-PCM water, in PySCF (3 atoms): 5 s on 4 vCPUs (AMD EPYC).", "def2-TZVPD single points in PySCF, in four functionals in SMD water, and in ωB97M-V also in C-PCM and a vacuum, 8 runs (3 to 26 atoms): 11 to 1,141 s each on 4 vCPUs (AMD EPYC, Intel Xeon).", "vibrations by B3LYP-D4 in C-PCM water, in PySCF, 5 runs (16 to 29 atoms): 155 to 1,401 s each on 16 vCPUs (AMD EPYC, Intel Xeon).", "a search of outer waters by a learned potential (OrbMol-v2, with a cheap continuum), 7 runs (55 to 65 atoms): 582 to 1,822 s each on 32 vCPUs (AMD EPYC, Intel Xeon).", "relaxation with outer waters by B3LYP-D4 in C-PCM water, in PySCF, 6 runs (55 atoms): 592 to 756 s each on 16 vCPUs (AMD EPYC).", "vibrations with outer waters by B3LYP-D4 in C-PCM water, in PySCF, 16 runs (55 to 65 atoms): 1,527 to 4,677 s each on 32 vCPUs (AMD EPYC, Intel Xeon).", "def2-TZVPD single points in PySCF, in three functionals in SMD water, 6 runs (55 atoms): 1,024 to 1,275 s each on 16 vCPUs (AMD EPYC, Intel Xeon).", "a search by a learned potential (OrbMol-v2, with a cheap continuum), with single points by B3LYP-D4 in C-PCM water in PySCF (19 atoms): 144 s on 16 vCPUs (AMD EPYC).", "a search by a learned potential (OrbMol-v2, with a cheap continuum), with single points and forces by B3LYP-D4 in C-PCM water in PySCF (35 atoms): 852 s on 16 vCPUs (AMD EPYC).", "relaxation of the likeliest forms by B3LYP-D4 in C-PCM water, in PySCF (32 atoms): 1,233 s on 16 vCPUs (AMD EPYC).", "def2-TZVPD single points in PySCF, in four functionals in SMD water, and in ωB97M-V also in C-PCM and a vacuum, 3 runs (29 to 32 atoms): 625 to 778 s each on 8 vCPUs (AMD EPYC).", "relaxation with outer waters by B3LYP-D4 in C-PCM water, in PySCF (65 atoms): 845 s on 32 vCPUs (AMD EPYC).", "def2-TZVPD single points in PySCF, in three functionals in SMD water (65 atoms): 1,218 s on 32 vCPUs (AMD EPYC)."]}